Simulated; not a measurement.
{"step": "CH3OH* → CH3* + OH*", "covered_by": "CO*, 8 in the cell, or 7.8 a nm²", "face": "Ir(111)", "about": "Part of a network of reactions for the thermal atomic layer deposition of Ir on itself. The slab was cut from the crystal at rev-vdW-DF2's lattice (a = 3.859 Å), and is 11.1 Å thick, with its lowest 67% of atoms held. In rev-vdW-DF2's tests of this slab with Cl, CO and an adatom, a finer k-mesh than the energies' moved an energy of adsorption by up to 0.02 eV (1.0%), a wider cell (where the site was the same) by 0.05 eV (2.3%), and more held layers by 0.06 eV (2.9%), where the percentages are of those energies' mean size.", "method": "Plane-wave PAW DFT in our DFT code. rev-vdW-DF2 made the structures and vibrations, from starts that learned potentials proposed, and r²SCAN+rVV10, optB88-vdW and RPBE are single points on those structures. optB88-vdW is close kin to rev-vdW-DF2, so their agreement shows little. RPBE has no dispersion, so it binds large fragments too weakly, to the slab and to each other. A star marks what is adsorbed. Energies are electronic, with no zero-point energy unless they say so. PET-MAD ran with D3 dispersion. The slab is Ir96, with its lowest 64 atoms held, in a cell of 1.03 nm² by 27.5 Å, with a dipole correction. Its k-mesh is 2×2 shifted for structures and 3×3 shifted for energies, which are extrapolated from a Gaussian smearing of 0.2 eV. Each energy had a search for lower electronic states. rev-vdW-DF2's also tested for a magnet, and the other methods have spin only where it found one. In a bond or a structure the slab's atoms are marked (s) and the layer's (l), and z is from the slab's highest atom under the layer alone. Atoms count as bonded within 1.22 times the sum of their covalent radii plus 0.1 Å, and hollows of different stacking aren't told apart. Wavenumbers are with the slab held still, so by the reduced mass the stretch of a bond to one of its atoms is too low, by up to about half where that atom is much the lighter. The layer is held still too, so the stretch of a heavy atom's bond to one of its light atoms can be several times too low. The layer's copies are spectators, and whatever the equation names is added to them. Every structure has that same count, which stay whole on the slab but are arranged anew, and its energy is taken against the layer alone, as its own search arranged it, which needn't be the lowest way. What is added can squeeze the spectators into the rest of a small cell, which can cost more than on a wide face at this coverage. Only a metal atom that is added, bare or in a complex, may bond to spectators, and not if one of its ligands is their like. Any other bond to one counts as another species, and so as another step. Whether such a layer would form, or last at a process's temperature, isn't tested here. Each reactant and product is at its lowest found, in a cell of its own with the whole layer.", "the_layer_alone_in_rev-vdW-DF2": {"copies_by_their_bonds": {"C to 1 Ir": 8}}, "search": "The learned potential PET-MAD began 18 scans and 40 guesses with the bonds half made, tried tops in 112 further arrangements of the spectators, and refined the lowest. DFT tried 3 of its lowest paths, and a lower one may exist. Moves between sites, of the spectators too, are taken to be faster than the step.", "known_errors": ["Against 15 barriers of small molecules on Ru, Rh, Ir and NiAl, derived from measurements (three are those of functionals that match molecular beams, one of them RPBE), the mean absolute error was 0.41 eV (46% of the mean size) in rev-vdW-DF2, 0.50 (55%) in r²SCAN+rVV10, 0.35 (39%) in optB88-vdW and 0.16 (18%) in RPBE. On average rev-vdW-DF2 put the 7 from the gas 0.56 eV (77%) too low, the 5 splittings on the surface 0.29 eV (31%) too low and the 3 recombinations 0.28 eV (22%) too high. In rev-vdW-DF2, 29 differences between them of over 0.2 eV (0.87 on average) were 58% off, and 86% had the right sign. So rev-vdW-DF2 missed our pass mark (0.2 eV and 25%, with differences under 50% off and 85% right in sign). RPBE met it. Trends between faces are barely tested. No measured case had a halogen, a precursor or a large ligand, or was on Mo or a silicide.", "That check is of clean faces. Among spectators only two values were checked, water's binding among O on Ru and CO's barrier to burning among O on Rh (with 0.44 of a layer, against the measured 0.5), and the mean absolute error was 0.18 eV (20% of the mean size) in rev-vdW-DF2, 0.33 (37%) in r²SCAN+rVV10, 0.18 (21%) in optB88-vdW and 0.27 (30%) in RPBE. These are too few for a pass.", "A lower arrangement may exist. A fragment that is no step's reactant has seldom had such a start.", "Of 161 random states and tops on covered faces, a search twice as long from another seed found one lower by over 0.1 eV for 29 (18%), by 1.12 eV at most, and only a higher one for 25. It found one for 1 of the 2 that had none.", "In 14 random cases with no spin in the narrower cells, VASP's r²SCAN+rVV10 gave the saddles' heights over their two ends within 0.008 eV of this program's on average (1.0% of their mean size), and 0.04 eV at worst."], "outcome": "The top is a saddle that was converged on DFT's forces, with a negative curvature along its mode. DFT relaxations from its two sides gave the structures before and after it. Those could stop at 0.05 eV/Å, so either may be a shelf and no true minimum.", "top_above_the_reactants_eV": {"covered": {"rev-vdW-DF2": 2.19, "r²SCAN+rVV10": 2.31, "optB88-vdW": 2.19, "RPBE": 2.43, "range": "0.24 eV, 11% of their mean size (0.12 eV without RPBE)"}, "clean": {"rev-vdW-DF2": 2.15, "r²SCAN+rVV10": 2.31, "optB88-vdW": 2.13, "RPBE": 2.28}}, "top_above_the_free_molecule_eV": {"covered": {"rev-vdW-DF2": 1.78, "r²SCAN+rVV10": 1.66, "optB88-vdW": 1.73, "RPBE": 3.1, "range": "1.44 eV, 70% of their mean size (0.12 eV without RPBE)", "signs": "agree"}, "clean": {"rev-vdW-DF2": 1.44, "r²SCAN+rVV10": 1.41, "optB88-vdW": 1.41, "RPBE": 2.24}}, "top_above_the_products_eV": {"covered": {"rev-vdW-DF2": 1.84, "r²SCAN+rVV10": 2.01, "optB88-vdW": 1.83, "RPBE": 1.87, "range": "0.18 eV, 10% of their mean size (0.18 eV without RPBE)"}, "clean": {"rev-vdW-DF2": 2.18, "r²SCAN+rVV10": 2.41, "optB88-vdW": 2.16, "RPBE": 2.17}}, "reaction_energy_eV": {"covered": {"rev-vdW-DF2": 0.35, "r²SCAN+rVV10": 0.3, "optB88-vdW": 0.36, "RPBE": 0.56, "range": "0.26 eV, 66% of their mean size (0.06 eV without RPBE)", "signs": "agree"}, "clean": {"rev-vdW-DF2": -0.03, "r²SCAN+rVV10": -0.1, "optB88-vdW": -0.03, "RPBE": 0.11}}, "rise_of_the_top_from_the_clean_face_eV": {"rev-vdW-DF2": 0.34, "r²SCAN+rVV10": 0.25, "optB88-vdW": 0.32, "RPBE": 0.87, "range": "0.62 eV, 139% of their mean size (0.09 eV without RPBE)", "signs": "agree"}, "rates": {"about": "By transition-state theory, at kT/h over the highest in free energy of the top and the two sides, with no tunnelling, diffusion or count of equivalent paths. Where two fragments meet, a constant is per site, and is to be multiplied by both coverages. The adsorbate's atoms vibrate harmonically on a rigid slab, with imaginary modes and those under 50 cm⁻¹ raised to that, which understates the entropy of what is loosely bound. They leave out the layer's own vibrations and the entropy of its arrangements.", "°C": [200, 300, 400], "forward": {"rev-vdW-DF2_zero_point_change_to_the_top_eV": -0.13, "rev-vdW-DF2_prefactor_over_the_top_at_300_°C_per_s": "3.5e+12", "log10_rate_constant_per_s": {"rev-vdW-DF2": [-9.5, -5.6, -2.8], "r²SCAN+rVV10": [-10.8, -6.6, -3.7], "optB88-vdW": [-9.5, -5.6, -2.8], "RPBE": [-12.1, -7.7, -4.6], "range": [2.6, 2.1, 1.8], "range_without_RPBE": [1.3, 1.0, 0.9]}}, "backward": {"rev-vdW-DF2_zero_point_change_to_the_top_eV": -0.02, "rev-vdW-DF2_prefactor_over_the_top_at_300_°C_per_s": "5.6e+12", "log10_rate_constant_per_s": {"rev-vdW-DF2": [-6.7, -3.3, -0.9], "r²SCAN+rVV10": [-8.5, -4.8, -2.1], "optB88-vdW": [-6.6, -3.2, -0.8], "RPBE": [-7.0, -3.5, -1.1], "range": [1.9, 1.6, 1.3], "range_without_RPBE": [1.9, 1.6, 1.3]}}, "from_the_gas": {"about": "Of an ideal gas that is trapped at every collision, and then either leaves or takes this step, on 15 sites a nm². It assumes a free way to where the path begins, which may be a ready hole in the layer, so the real chance may be orders of magnitude lower.", "collisions_per_site_and_s_at_10_Pa": [14000.0, 13000.0, 12000.0], "log10_chance_per_collision_if_the_way_in_is_free": {"rev-vdW-DF2": [-22.8, -19.4, -17.0], "r²SCAN+rVV10": [-21.5, -18.3, -16.0], "optB88-vdW": [-22.2, -18.9, -16.6], "RPBE": [-36.8, -31.0, -26.8], "range": [15.3, 12.7, 10.8], "range_without_RPBE": [1.3, 1.1, 1.0]}}}, "in_rev-vdW-DF2": {"apart": {"CH3OH*": "O to 1 Ir", "CH3*": "C to 1 Ir", "OH*": "O to 1 Ir"}, "along_the_path": {"before": {"eV_against_the_top_on_the_structures_mesh": -2.18, "parting_C1–O5_Å": 1.45, "bonded": "O to 1 Ir"}, "top": {"eV_against_the_top_on_the_structures_mesh": 0.0, "parting_C1–O5_Å": 2.26, "bonded": "O to 1 Ir"}, "after": {"eV_against_the_top_on_the_structures_mesh": -1.25, "parting_C1–O5_Å": 2.84, "bonded": "C to 1 Ir; O to 1 Ir"}}, "at_the_top": {"bonds_to_the_slab_Å": {"O5–Ir(s)": [2.02]}, "own_bonds_Å": {"C1–H2": 1.09, "C1–H3": 1.08, "C1–H4": 1.09, "O5–H6": 0.98}, "bader_charge_e": -0.16, "bader_charges_e": {"C1": -0.03, "H2": 0.07, "H3": 0.11, "H4": 0.06, "O5": -0.91, "H6": 0.53}, "work_function_eV": {"the_layer_alone": 6.23, "with_it": 5.89}, "wavenumbers_cm-1": "471i 133 163 175 239 366 408 487 547 651 852 959 1371 1403 3030 3183 3211 3564", "to_the_nearest_spectators_Å": ["H2–C(l) 2.60", "O5–C(l) 2.84", "C1–C(l) 2.90"], "structure_Å": "C1 0.00 0.00 2.57; H2 -0.13 -1.05 2.33; H3 0.77 0.21 3.31; H4 -0.89 0.62 2.59; O5 1.32 1.67 1.82; H6 0.68 2.36 2.09; Ir(s) 1.44 1.69 -0.20; C(l) 1.15 -3.26 1.80; C(l) 2.81 -0.75 1.78; C(l) -2.51 -1.19 1.74"}}, "notes": ["In RPBE the reactant lies above the free molecule at this structure, so barriers and rates from that state mean little there."], "run_times": ["a search for a fragment's layers with the learned potential PET-MAD (136 atoms): 3,047 s on 16 vCPUs (AMD EPYC).", "anneals by molecular dynamics, and relaxations with a learned potential, and not DFT (112 atoms): 83 s on one shared H100.", "relaxations with a learned potential, and not DFT (112 atoms): 2 s on one shared H100.", "rev-vdW-DF2 relaxation of a slab in our DFT code, 5 runs (112 atoms): 79 to 140 s each on 16 vCPUs (AMD EPYC, Intel Xeon).", "rev-vdW-DF2 single point on a slab in our DFT code, with a search for lower electronic states, 3 runs (112 to 118 atoms): 47 to 1,180 s each on 16 vCPUs (AMD EPYC, Intel Xeon).", "a search for a fragment's poses with the learned potential PET-MAD (102 atoms): 256 s on 16 vCPUs (AMD EPYC).", "a search for a step's saddles with the learned potential PET-MAD, 2 runs (102 to 118 atoms): 2,213 to 4,058 s each on 16 vCPUs (AMD EPYC, Intel Xeon).", "a search for a fragment's poses among spectators with the learned potential PET-MAD (118 atoms): 669 s on 16 vCPUs (Intel Xeon).", "rev-vdW-DF2 search for a saddle and its ends in our DFT code, with the learned potential PET-MAD choosing the steps (118 atoms): 6,608 s on 16 vCPUs (Intel Xeon).", "r²SCAN+rVV10 single point on a slab in our DFT code, with a search for lower electronic states, 2 runs (112 to 118 atoms): 358 to 430 s each on 16 vCPUs (AMD EPYC, Intel Xeon).", "optB88-vdW single point on a slab in our DFT code, with a search for lower electronic states, 2 runs (112 to 118 atoms): 72 to 349 s each on 16 vCPUs (AMD EPYC, Intel Xeon).", "RPBE single point on a slab in our DFT code, with a search for lower electronic states, 2 runs (112 to 118 atoms): 49 to 65 s each on 16 vCPUs (AMD EPYC).", "rev-vdW-DF2 force constants of an adsorbate by finite differences in our DFT code (118 atoms): 824 s on 16 vCPUs (AMD EPYC)."]}